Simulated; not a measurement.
{"formula": "HfGa", "space_group": "Pbcm", "property": "Bader charges", "method": {"name": "r²SCAN, with Bader's analysis of the density", "program": "our DFT code", "known_error": "In our tests on over 100 crystals, our DFT code's and VASP's mean charges of an element differed by 0.01 e in the median, and by about 0.3 e at most, in perchlorates, where our DFT code's match a calculation with all the electrons."}, "notes": ["Sites are numbered by element in the order of the structure's list, and are given only where an element's atoms differ by 0.05 e or more.", "A Bader charge is not an oxidation state: in a salt it's usually smaller, and in an alloy it also counts how the atoms share the space.", "Our own script averages the atoms' charges, and gives any maximum of the density on a bond between two like atoms of a non-metal or metalloid to those atoms.", "Electrons between the atoms, as in an electride, count as an atom's unless the density has a maximum there.", "The values leave out spin–orbit coupling.", "The remaining notes are on the crystal's structure and ground state.", "A real form can lie above another if it is made at high pressure or temperature. DFT can also misrank two forms, as r²SCAN puts rutile above anatase, and hcp Co above bcc."], "structure": {"cell": {"a": 9.15, "b": 8.503, "c": 5.639}, "sites": [["Hf", "4c", 0.111, 0.25, 0], ["Hf", "4d", 0.1942, 0.6346, 0.25], ["Hf", "4d", 0.3833, 0.0259, 0.25], ["Ga", "4c", 0.5642, 0.25, 0], ["Ga", "4d", 0.0868, 0.9508, 0.25], ["Ga", "4d", 0.3495, 0.3655, 0.25]], "relaxed_in": "r²SCAN", "starting_structure": "a measured one from the Crystallography Open Database"}, "values": {"mean_charges_e": {"Hf": 1.23, "Ga": -1.23}, "charges_of_unlike_sites_e": {"Hf1": 1.0, "Hf2": 1.31, "Hf3": 1.38, "Ga1": -1.0, "Ga2": -1.48, "Ga3": -1.2}, "mean_basin_volumes_Å3": {"Hf": 16.0, "Ga": 20.6}}, "ground_state": {"method": "r²SCAN", "program": "our DFT code", "energy_above_hull_meV_per_atom": 29, "magnetic_order": "none"}, "notes_on_the_results": {"notes": ["The remaining notes are on the crystal's structure and ground state.", "The crystal lies 29 meV per atom above another structure of this formula, one built by analogy with a form of ZrGa, in space group I4_1/amd."]}, "run_times": {"this_property": ["Our DFT code, r²SCAN single point with Bader charges (24 atoms, 210 k-points): 57 s on 16 vCPUs (AMD EPYC)."]}}